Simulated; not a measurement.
{"formula": "ZrVGe", "space_group": "I4/mmm", "property": "vacancy", "of": {"defect": "V vacancy", "charge": 0}, "method": {"name": "r²SCAN supercell, relaxed in a fixed cell", "program": "dft", "known_error": "In 25 pure metals the vacancy's energy was 0.3 eV from the measured one on average and up to 1.1 eV off; no alloy or metallic compound was checked, and of magnetic compounds only two oxides, whose O vacancies were 0.3 and 0.9 eV too high."}, "notes": ["It is in an antiferromagnetic supercell of 96 atoms that repeats every 10.6 Å.", "In the compound the chemical potential of V is at most its element's, and wherever it is lower, the vacancy costs less by as much."], "caution": "The crystal's structure or ground state is in some doubt; see the notes after the results.", "structure": {"cell": {"a": 3.759, "c": 14.547}, "sites": [["Zr", "4e", 0, 0, 0.1763], ["V", "4c", 0, 0.5, 0], ["Ge", "4e", 0, 0, 0.3721]], "relaxed_in": "r²SCAN", "starting_structure": "a calculated one from the Materials Project"}, "values": {"formation_energy_with_its_atom_put_in_its_element_eV": 2.44, "the_same_with_no_atom_moved_eV": 2.48, "element_as": "bcc V (space group Im-3m)", "change_of_net_moment_muB": 2.3}, "ground_state": {"method": "r²SCAN", "program": "dft", "energy_above_hull_meV_per_atom": 0, "magnetic_order": "antiferromagnetic"}, "notes_on_the_results": {"notes": ["Relaxing moves the nearest atoms: 4 Ge by under 0.01 Å; 4 V by 0.04 Å inwards.", "A learned potential (PET-OMat) gave DFT its first guess, and found no other low minimum by pushing the atoms around this vacancy.", "The remaining notes are on the crystal's structure and ground state.", "Only some starts reach its moments, and DFT often gives such a metal moments that the real one lacks, so this one's may not be real."]}, "run_times": {"this_property": ["The learned potential PET-OMat, relaxations of a supercell with a vacancy (95 atoms, 1 defect position): 33 s on 16 vCPUs (Intel Xeon).", "r²SCAN relaxation in a fixed cell, 2 runs (18 k-points, spin-polarised, 4 steps): 1.8 min (96 atoms) and 2.0 min (95 atoms) on 16 vCPUs (AMD EPYC).", "r²SCAN single point, 3 runs (spin-polarised): from 26 s (12 atoms, 768 k-points) to 7.8 min (95 atoms, 96 k-points) on 16 vCPUs (AMD EPYC), summing to 9.8 min.", "r²SCAN single point (12 atoms, 144 k-points, spin-polarised): 30 s on 4 vCPUs (AMD EPYC).", "Together these used 3.8 vCPU-hours.", "Its runs, timed or not, include those on the perfect crystal, but not any shared ones behind its element's energy."]}}